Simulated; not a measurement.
{"formula": "FeAl2S4", "space_group": "I-42m", "property": "magnetic ground state among collinear orders", "method": {"name": "r²SCAN", "program": "dft", "known_error": "On insulators without a U in our tests, it told rightly whether a magnet has a net moment or is an antiferromagnet in 124 of 135, missed measured ordered moments by 0.4 μB on average, and gave an order to 9 of 22 that really have none. Its competing phases and elements may have used any of our builds. Put on one zero, their energies agreed within 0.13 meV per atom in nine of ten, but about one magnetic run in fifty ended in another state."}, "notes": ["The moments are spins alone, and a site's is that within a sphere whose radius is about 0.4 of its atom's shortest bond."], "caution": "Some of these results are doubtful; see the notes after them.", "structure": {"cell": {"a": 5.166, "c": 10.981}, "sites": [["Fe", "2a", 0, 0, 0], ["Al", "4d", 0, 0.5, 0.25], ["S", "8i", 0.245, 0.245, 0.3726]], "relaxed_in": "r²SCAN", "starting_structure": "a calculated one from the Alexandria database"}, "values": {"magnetic_order": "antiferromagnetic", "kind_of_order_is_decided_in_this_method": true, "net_moment_μB_per_formula_unit": 0.0, "site_moments_μB": {"Fe": [3.28, -3.28], "S": [0.05, -0.05]}, "list_of_orders": [{"order": "the ground state's order (spins opposed in half of the Fe–Fe pairs at 5.17 Å and half at 6.59 Å)", "energy_meV_per_magnetic_atom": -12.9}, {"order": "spins opposed in all of the Fe–Fe pairs at 5.17 Å and half at 6.59 Å", "energy_meV_per_magnetic_atom": -8.0}, {"order": "spins opposed in none of the Fe–Fe pairs at 5.17 Å and all at 6.59 Å", "energy_meV_per_magnetic_atom": -7.5}, {"order": "parallel spins", "energy_meV_per_magnetic_atom": 0}]}, "ground_state": {"method": "r²SCAN", "program": "dft", "energy_above_hull_meV_per_atom": 0}, "notes_on_the_results": {"notes": ["By their coarse meshes of k-points, the list's energies can be several meV off.", "Spins are opposed in half of the Fe–Fe pairs at 5.17 Å and in half at 6.59 Å. The spins form alternating (101) layers, 4.7 Å apart.", "This is the lowest state found from five collinear starts. The list's distances and energies, per Fe, are from rougher runs with fewer k-points, on the structure relaxed from parallel spins. With the full k-points, and relaxed only where that promised a gain, this state lies 12.8 meV per Fe below parallel spins. Relaxing this order promised next to no gain, so its structure is the one to which the parallel start relaxed. The list leaves out the state without moments, which lies at +2731.", "Without a U, the gap in r²SCAN of a compound with moments on an open d shell can be several times too narrow."]}}